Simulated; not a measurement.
{"formula": "Ti2SbTe2", "space_group": "R-3m", "property": "Bader charges", "method": {"name": "r²SCAN+rVV10, with Bader's analysis of the density", "program": "our DFT code", "known_error": "In our tests on over 100 crystals, our DFT code's and VASP's mean charges of an element differed by 0.01 e in the median, and by about 0.3 e at most, in perchlorates, where our DFT code's match a calculation with all the electrons."}, "notes": ["A Bader charge is not an oxidation state: in a salt it's usually smaller, and in an alloy it also counts how the atoms share the space.", "Our own script averages the atoms' charges, and gives any maximum of the density on a bond between two like atoms of a non-metal or metalloid to those atoms.", "Electrons between the atoms, as in an electride, count as an atom's unless the density has a maximum there.", "The values leave out spin–orbit coupling."], "caution": "The crystal's structure or ground state is in some doubt; see the notes after the results.", "structure": {"cell": {"a": 3.843, "c": 29.618}, "sites": [["Ti", "6c", 0, 0, 0.3901], ["Sb", "3a", 0, 0, 0], ["Te", "6c", 0, 0, 0.2208]], "relaxed_in": "r²SCAN+rVV10", "starting_structure": "a calculated one from the Alexandria database"}, "values": {"mean_charges_e": {"Ti": 1.39, "Sb": -1.28, "Te": -0.75}, "mean_basin_volumes_Å3": {"Ti": 11.4, "Sb": 31.0, "Te": 36.2}}, "ground_state": {"method": "r²SCAN+rVV10", "program": "our DFT code", "energy_above_hull_meV_per_atom": 75, "magnetic_order": "antiferromagnetic"}, "notes_on_the_results": {"notes": ["The remaining notes are on the crystal's structure and ground state.", "Only some starts reach its moments, and DFT often gives such a metal moments that the real one lacks, so this one's may not be real."]}, "run_times": {"this_property": ["Our DFT code, r²SCAN+rVV10 single point with Bader charges (10 atoms, 392 k-points, spin-polarised): 18 s on 16 vCPUs (AMD EPYC)."]}}